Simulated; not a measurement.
{"formula": "Tl2CrF6", "space_group": "P-3m1", "property": "band gap", "method": {"name": "HSE06, without phonons or spin–orbit coupling, but for the values that name the coupling", "program": "dft", "known_error": "In our tests on 44 magnetic insulators of 3d metals, HSE06 missed the measured gap, mostly an edge of absorption, by 0.7 eV on average, and was usually too wide."}, "notes": ["Whether the gap is direct is judged in the zone of the magnetic cell, which is twice as large as the crystal's primitive cell and folds its bands.", "That is with the moments along c, and is only an estimate, since a magnet's band edges may be other states in the two methods.", "The remaining notes are on the crystal's structure and ground state.", "r²SCAN+U can choose the wrong magnetic order, or give one to a crystal that really has none."], "caution": "The crystal's structure or ground state is in some doubt; see the notes after the results.", "values": {"band_gap_eV": 2.39, "gap_type": "indirect, but nearly direct", "least_direct_gap_eV": 2.41, "band_gap_with_spin_orbit_eV": 2.38, "sizes_of_the_largest_moments_within_atomic_spheres_μB": {"Cr": 1.66}}, "structure": {"cell": {"a": 5.858, "c": 4.761}, "sites": [["Tl", "2d", "1/3", "2/3", 0.3], ["Cr", "1a", 0, 0, 0], ["F", "6i", 0.1494, 0.8506, 0.7836]], "relaxed_in": "r²SCAN+U (U = 1 eV on Cr)", "starting_structure": "a calculated one from the Alexandria database"}, "ground_state": {"method": "r²SCAN+U", "program": "dft", "energy_above_hull_meV_per_atom": 49, "band_gap_eV": 0.93, "band_gap_with_spin_orbit_eV": 0.92, "magnetic_order": "antiferromagnetic", "kind_of_order_is_decided_in_this_method": false}, "notes_on_the_results": {"notes": ["The gap with spin–orbit coupling is HSE06's, less the 0.01 eV that the coupling takes from the gap in r²SCAN+U on this structure.", "The remaining notes are on the crystal's structure and ground state.", "The magnetic order is undecided, since the lowest states are too close to rank with confidence.", "The gap depends on the order: in r²SCAN+U and on the same k-points, another state, with a net moment of 2.0 μB per formula unit, has a gap that is 0.20 eV narrower."]}, "run_times": {"this_property": ["HSE06 single point with band energies (18 atoms, 30 k-points, bands at 8 k-points, spin-polarised): 1.9 min on 16 vCPUs (Intel Xeon)."]}}